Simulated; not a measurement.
{"formula": "Sr3CoRuO6", "space_group": "C2/c", "property": "altermagnetism and spin splitting", "method": {"name": "r²SCAN+U (U = 2.3 eV on Co)", "program": "dft", "known_error": "Its classing of a given order agreed with a second analysis for all 137 antiferromagnets in our tests, so it is as sure as the calculated order and structure."}, "notes": ["The remaining notes are on the crystal's structure and ground state.", "r²SCAN+U can choose the wrong magnetic order, or give one to a crystal that really has none.", "With a U, an order of the d orbitals can distort a crystal far more than it really does."], "caution": "The crystal's structure or ground state is in some doubt; see the notes after the results.", "values": {"is_altermagnet": false, "largest_spin_moment_within_a_sphere_μB": 2.6, "best_other_order_less_best_altermagnet_meV_per_magnetic_atom": -11}, "structure": {"cell": {"a": 9.116, "b": 9.638, "c": 6.794, "beta": 92.68}, "sites": [["Sr", "4e", 0, 0.1148, 0.25], ["Sr", "8f", 0.1832, 0.4323, 0.3897], ["Co", "4e", 0, 0.7637, 0.25], ["Ru", "4c", 0.25, 0.25, 0], ["O", "8f", 0.0695, 0.3484, 0.0544], ["O", "8f", 0.1224, 0.0868, 0.9082], ["O", "8f", 0.2145, 0.3141, 0.7142]], "relaxed_in": "r²SCAN+U (U = 2.3 eV on Co)", "starting_structure": "a calculated one from the Materials Project"}, "ground_state": {"method": "r²SCAN+U", "program": "dft", "energy_above_hull_meV_per_atom": 0, "magnetic_order": "antiferromagnetic"}, "notes_on_the_results": {"notes": ["In the calculated order, spins are parallel out to 2.78 Å, and opposed in half of the Co–Ru pairs at 5.51 Å and in none of the Ru–Ru pairs at 5.56 Å. The real crystal's pattern can be another.", "It isn't an altermagnet, since a translation takes one spin's atoms to the other's, which makes the two spins' bands the same at every k-point. Of the orders that were searched, the best altermagnet lies 11 meV per Co or Ru atom higher. That compares the best order of each sort on the structure and k-points of the search's rougher runs, and so leaves out what each gains by relaxing.", "The remaining notes are on the crystal's structure and ground state.", "The crystal's relaxation began in space group R-3c with 22 atoms in the primitive cell, and didn't keep that symmetry.", "The crystal has moments on Ru, which has no U, and in our tests on such compounds the gap in r²SCAN+U was typically a third of HSE06's.", "The ground state leaves out spin–orbit coupling, which is strong on Ru, and can change or remove the moments, and with them the order and any gap."]}}